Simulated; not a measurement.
{"formula": "CsK(BF4)2", "space_group": "R-3m", "property": "Bader charges", "method": {"name": "r²SCAN, with Bader's analysis of the density", "program": "our DFT code", "known_error": "In our tests on over 100 crystals, our DFT code's and VASP's mean charges of an element differed by 0.01 e in the median, and by about 0.3 e at most, in perchlorates, where our DFT code's match a calculation with all the electrons."}, "notes": ["A Bader charge is not an oxidation state: in a salt it's usually smaller, and in an alloy it also counts how the atoms share the space.", "Our own script averages the atoms' charges, and gives any maximum of the density on a bond between two like atoms of a non-metal or metalloid to those atoms.", "The remaining notes are on the crystal's structure and ground state.", "The gap of a halide in r²SCAN is typically 25 to 35% too narrow, by our tests."], "values": {"mean_charges_e": {"Cs": 0.96, "K": 0.92, "B": 2.52, "F": -0.86}, "mean_basin_volumes_Å3": {"Cs": 35.2, "K": 19.0, "B": 1.0, "F": 15.9}}, "structure": {"cell": {"a": 5.577, "c": 20.766}, "sites": [["Cs", "3a", 0, 0, 0], ["K", "3b", 0, 0, 0.5], ["B", "6c", 0, 0, 0.2335], ["F", "6c", 0, 0, 0.1661], ["F", "18h", 0.1367, 0.8633, 0.2565]], "relaxed_in": "r²SCAN", "starting_structure": "a calculated one, made by putting other elements into a structure from the Materials Project or the Crystallography Open Database and relaxing it with the learned potential PET-OMat"}, "ground_state": {"method": "r²SCAN", "program": "our DFT code", "energy_above_hull_meV_per_atom": 1, "magnetic_order": "none"}, "run_times": {"this_property": ["Our DFT code, r²SCAN single point with Bader charges (12 atoms, 245 k-points): 17 s on 4 vCPUs (Intel Xeon)."]}}